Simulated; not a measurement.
{"material": "amorphous SiO₂/largely crystalline HfO₂ with an oxide layer of 75% Pr and 25% P", "family": "dipole layers between amorphous silica and largely crystalline hafnia", "design": {"dopant": "Pr", "codopant": "P", "share": 25}, "added_cations_1e14_per_cm2": {"P": 1.81, "Pr": 5.44}, "method": "Learned potentials made this structure. NEP89 quenched the two films, and PET-MAD relaxed them, and then, with every mass set to 25 u, melted the middle of the stack at 5000 K, held it at 3200 K for 4.5 ps, cooled it to 1400 K in 9 ps and then to 100 K, and relaxed it. r²SCAN in our DFT code at 500 eV (PAW, Γ point, dipole correction) then relaxed it for up to 12 steps, towards 0.12 eV/Å. Atoms tagged 0 stayed where the potentials put them, and those tagged 2 moved as one body. The undoped stacks' and crystalline oxides' values were calculated beforehand in our DFT code, with the same PAW files. A threshold shift is the vacuum step of a blank, which is the same stack with a layer of HfO₂, less this stack's. The learned potential is poor for open 4f shells, so it melted La in place of Pr, and only the DFT relaxation tells the two apart. There Pr is trivalent, with its 4f electrons held in the core, so their levels are left out of the gap. In trials with P alone, no chain of bonds joined the silica to the hafnia in 3 of 16 cells. The shift of such a cell is that of two separate faces with the oxide between them, and not of a bonded gate stack.", "check_against_measurements": "This method missed its check: for six elements, differences between mean shifts were 0.32 V off, where 0.25 was allowed and predicting no change gives 0.44. That supports a large change's direction, and not its size. The other quantities are unchecked. No measured shift was compared for P. No measured shift was compared for Pr.", "limits": "There is no silicon channel, gate metal or fixed charge, and the layer was put at the interface by hand. The potentials have no explicit long-range electrostatics. PET-MAD's energies favour large dipoles more than r²SCAN's do, so it probably exaggerates differences between layers. The slab's free faces can set its gap. The melt's height is fixed by an assumed volume for each oxide, which the added thickness mostly repeats.", "note": "This is one small glass. Its step scatters from glass to glass by 0.6 to 1.2 V, depending on the layer, so only the mean of many is a prediction. A state's shares are as our DFT code divides it among the atoms, and another division would give other shares.", "caution": "Some of these results are doubtful; see the notes after them.", "zero_of_the_shifts": "The blank only adds HfO₂ to HfO₂, which should shift nothing, yet its vacuum step lies 0.26 ± 0.05 V from that of the stack with no layer, for an unknown cause. So the zero of these shifts is unsure by about that much, and those from the blank were mostly more negative than the measured ones.", "threshold_shift_of_all_cells_V": {"mean": -0.484, "standard_error": 0.085, "cells": 127, "mean_from_the_stack_with_no_layer": -0.223}, "r2SCAN": {"vacuum_step_hafnia_less_silica_eV": -1.312, "slab_gap_eV": 4.458, "highest_filled_state_shares": {"Si": 0.01, "O": 0.96, "Hf": 0.02, "P": 0.0, "Pr": 0.01}, "lowest_empty_state_shares": {"Si": 0.0, "O": 0.4, "Hf": 0.6, "P": 0.0, "Pr": 0.0}, "threshold_shift_V": -0.83, "largest_force_left_eV_per_angstrom": 0.037, "dopants": {"P": {"effective_coordination_number": 3.96, "oxygen_bond_angstrom": 1.542, "share_of_its_oxygens_on_Si": 0.0, "share_of_its_oxygens_on_Hf": 0.5}, "Pr": {"effective_coordination_number": 5.27, "oxygen_bond_angstrom": 2.417, "share_of_its_oxygens_on_Si": 0.44, "share_of_its_oxygens_on_Hf": 0.44}}, "Si_O_Si_bridges": 42, "oxygens_on_one_Si": 12, "O_O_bonds": 0}, "structure_from_the_learned_potentials": {"cell_angstrom": [10.5, 10.5, 30.0], "elements": "Si Si O O O Si O Si Si O O Si O O Si O O O O O O Si O O Si Si Si Si O O O Si O O O O Si O Si O O O O O Si O O O Si O O Si O Si O O Si O O O Si O Si O O O O O Si O Si O Hf O Hf O O O O O O O O O Hf Hf Hf Hf O O O O O O O Hf Hf Hf O O O O O Hf Hf O O O O Hf O Hf O O O Hf O Hf Hf O Hf O O Hf O O O O Hf Hf Hf O Hf O O O O O Hf O Hf O O O O P O P Pr O O Pr O O Pr O O Pr O Pr O O Pr O O O", "tags": "1101001110111000010010110100001001100010000000110111110001011111001110111111111111212121212221121122212222212222121221221212122121211121211112221111111111111111111111", "positions_angstrom": [[3.723, 7.158, 11.542], [6.062, 7.767, 9.782], [6.332, 1.3, 5.333], [4.014, 6.889, 13.091], [5.314, 8.679, 8.541], [4.929, 1.329, 6.187], [4.516, 1.767, 12.262], [8.09, 3.962, 10.694], [1.095, 0.109, 13.112], [9.841, 3.925, 7.06], [6.685, 4.267, 11.352], [7.158, 0.708, 14.706], [0.818, 3.841, 11.762], [1.359, 10.039, 5.58], [8.41, 9.022, 7.527], [3.289, 8.158, 5.76], [5.456, 6.79, 6.556], [2.204, 7.759, 11.287], [3.045, 9.826, 7.773], [9.927, 9.384, 7.098], [3.898, 5.867, 10.56], [8.284, 3.799, 7.522], [2.684, 2.502, 10.524], [7.92, 1.47, 13.434], [10.483, 0.13, 6.225], [0.729, 7.838, 11.962], [7.74, 1.018, 6.107], [6.879, 6.454, 7.251], [4.402, 2.863, 6.267], [0.426, 1.409, 7.095], [2.365, 0.381, 12.137], [3.821, 6.833, 6.539], [3.861, 0.31, 5.497], [8.634, 2.476, 11.178], [7.912, 7.018, 15.594], [8.003, 7.577, 6.922], [0.567, 2.962, 7.486], [3.082, 6.84, 8.017], [1.466, 3.549, 10.287], [7.867, 2.301, 7.094], [8.279, 9.181, 9.119], [9.19, 0.723, 5.354], [6.716, 6.516, 8.87], [3.444, 5.372, 5.913], [4.472, 10.071, 8.546], [1.948, 3.514, 6.912], [4.39, 6.14, 16.367], [4.075, 0.219, 10.025], [2.856, 9.693, 6.142], [9.168, 5.128, 11.104], [8.348, 10.294, 11.44], [3.156, 5.639, 9.146], [7.261, 7.946, 10.93], [9.218, 6.988, 16.548], [8.104, 3.951, 9.114], [0.556, 2.949, 9.104], [3.469, 4.04, 6.862], [1.243, 0.632, 14.643], [7.447, 10.14, 6.889], [0.781, 8.991, 13.115], [8.824, 1.183, 12.108], [9.5, 2.552, 20.932], [10.21, 4.92, 12.305], [4.88, 8.058, 10.883], [3.98, 4.497, 8.367], [5.157, 0.792, 7.72], [1.747, 5.033, 9.638], [10.368, 0.96, 12.481], [3.455, 1.204, 11.194], [7.414, 4.981, 6.826], [8.542, 8.894, 10.676], [9.991, 8.217, 10.978], [9.579, 3.816, 18.67], [9.437, 10.483, 20.771], [7.582, 6.35, 20.611], [0.815, 4.965, 18.874], [7.606, 7.579, 19.002], [3.007, 4.065, 16.913], [1.295, 4.118, 14.859], [5.919, 7.942, 20.984], [2.486, 5.21, 20.72], [0.438, 10.241, 18.798], [2.418, 9.487, 24.658], [5.915, 5.346, 20.599], [2.416, 2.802, 23.133], [2.423, 3.768, 19.233], [5.916, 8.051, 23.138], [9.315, 8.922, 19.33], [4.166, 6.648, 22.652], [9.094, 5.45, 17.312], [9.418, 9.483, 24.663], [7.666, 9.17, 22.846], [2.416, 1.426, 24.605], [9.381, 7.707, 21.004], [6.027, 1.826, 15.104], [4.168, 0.137, 24.23], [2.266, 8.913, 19.331], [10.014, 4.533, 15.473], [2.417, 6.677, 24.608], [0.667, 9.17, 22.843], [0.67, 6.649, 22.651], [4.952, 0.004, 19.366], [0.666, 3.92, 22.84], [5.917, 2.803, 23.133], [7.668, 0.136, 24.231], [2.414, 4.235, 24.659], [7.665, 6.65, 22.652], [0.645, 7.715, 19.168], [4.166, 1.399, 22.649], [7.667, 5.386, 24.232], [0.669, 1.398, 22.647], [9.417, 2.802, 23.132], [3.956, 4.219, 14.15], [5.918, 4.231, 24.662], [9.205, 5.212, 20.228], [4.166, 5.386, 24.234], [7.668, 1.398, 22.648], [5.925, 8.81, 19.076], [0.668, 5.386, 24.23], [9.417, 6.673, 24.606], [0.62, 1.143, 20.475], [4.167, 3.921, 22.845], [2.382, 7.733, 21.033], [9.417, 8.052, 23.137], [3.964, 2.442, 18.887], [4.17, 9.173, 22.841], [9.417, 1.422, 24.601], [6.625, 9.781, 14.231], [2.418, 8.053, 23.136], [4.108, 1.344, 20.531], [0.668, 0.137, 24.229], [0.726, 2.432, 18.876], [4.194, 6.383, 20.551], [2.408, 0.028, 20.513], [5.916, 9.48, 24.667], [4.084, 7.85, 19.139], [9.418, 4.233, 24.66], [2.356, 2.561, 20.964], [7.863, 1.353, 20.494], [9.831, 2.974, 16.705], [0.631, 6.257, 20.512], [5.918, 1.421, 24.6], [7.668, 3.921, 22.843], [5.914, 6.672, 24.608], [7.948, 2.518, 18.811], [3.894, 9.564, 16.444], [3.951, 0.594, 16.318], [4.327, 4.862, 17.219], [10.274, 0.584, 16.648], [0.073, 6.511, 15.665], [5.98, 2.104, 20.961], [5.954, 7.773, 14.746], [5.311, 9.112, 17.021], [2.697, 9.248, 17.358], [2.552, 6.095, 14.777], [4.023, 5.206, 18.713], [7.548, 10.218, 19.134], [5.977, 1.725, 17.538], [9.357, 4.42, 13.594], [5.839, 3.357, 13.16], [9.455, 8.443, 17.259], [8.12, 0.609, 16.019], [2.976, 2.431, 14.94], [5.555, 3.997, 17.024], [3.733, 8.772, 15.154], [0.484, 6.355, 12.638]]}, "structure_after_r2SCAN": {"cell_angstrom": [10.5, 10.5, 30.0], "elements": "Si Si O O O Si O Si Si O O Si O O Si O O O O O O Si O O Si Si Si Si O O O Si O O O O Si O Si O O O O O Si O O O Si O O Si O Si O O Si O O O Si O Si O O O O O Si O Si O Hf O Hf O O O O O O O O O Hf Hf Hf Hf O O O O O O O Hf Hf Hf O O O O O Hf Hf O O O O Hf O Hf O O O Hf O Hf Hf O Hf O O Hf O O O O Hf Hf Hf O Hf O O O O O Hf O Hf O O O O P O P Pr O O Pr O O Pr O O Pr O Pr O O Pr O O O", "tags": "1101001110111000010010110100001001100010000000110111110001011111001110111111111111212121212221121122212222212222121221221212122121211121211112221111111111111111111111", "positions_angstrom": [[3.786, 7.143, 11.528], [6.094, 7.775, 9.782], [6.332, 1.3, 5.333], [4.132, 6.758, 13.035], [5.314, 8.679, 8.541], [4.929, 1.329, 6.187], [4.544, 1.73, 12.261], [8.128, 4.041, 10.688], [1.086, 0.107, 13.091], [9.841, 3.925, 7.06], [6.783, 4.49, 11.384], [7.166, 0.518, 14.624], [0.928, 3.809, 11.735], [1.359, 10.039, 5.58], [8.41, 9.022, 7.527], [3.289, 8.158, 5.76], [5.456, 6.79, 6.556], [2.277, 7.777, 11.307], [3.045, 9.826, 7.773], [9.927, 9.384, 7.098], [3.938, 5.88, 10.518], [8.284, 3.799, 7.522], [2.74, 2.469, 10.45], [7.958, 1.38, 13.431], [10.483, 0.13, 6.225], [0.776, 7.821, 11.925], [7.74, 1.018, 6.107], [6.879, 6.454, 7.251], [4.402, 2.863, 6.267], [0.426, 1.409, 7.095], [2.399, 0.438, 12.189], [3.821, 6.833, 6.539], [3.861, 0.31, 5.497], [8.534, 2.507, 11.225], [8.086, 6.751, 15.37], [8.003, 7.577, 6.922], [0.567, 2.962, 7.486], [3.082, 6.84, 8.017], [1.524, 3.529, 10.248], [7.867, 2.301, 7.094], [8.279, 9.181, 9.119], [9.19, 0.723, 5.354], [6.716, 6.516, 8.87], [3.444, 5.372, 5.913], [4.472, 10.071, 8.546], [1.948, 3.514, 6.912], [4.606, 5.802, 16.267], [4.089, 0.19, 10.034], [2.856, 9.693, 6.142], [9.312, 5.113, 11.014], [8.442, 10.289, 11.399], [3.169, 5.647, 9.134], [7.31, 7.931, 10.926], [9.379, 6.68, 16.341], [8.104, 3.951, 9.114], [0.556, 2.949, 9.104], [3.469, 4.04, 6.862], [1.272, 0.534, 14.644], [7.447, 10.14, 6.889], [0.747, 9.008, 13.038], [8.858, 1.184, 12.084], [9.676, 2.079, 20.796], [10.319, 4.896, 12.238], [4.924, 8.074, 10.886], [3.98, 4.497, 8.367], [5.157, 0.792, 7.72], [1.77, 5.026, 9.622], [10.409, 1.029, 12.463], [3.483, 1.195, 11.176], [7.414, 4.981, 6.826], [8.595, 8.869, 10.661], [10.045, 8.174, 10.914], [9.729, 3.456, 18.436], [9.615, 10.029, 20.609], [7.724, 5.921, 20.408], [0.987, 4.551, 18.66], [7.759, 7.166, 18.809], [3.342, 3.607, 16.675], [1.532, 3.791, 14.703], [6.086, 7.482, 20.803], [2.632, 4.745, 20.555], [0.594, 9.831, 18.633], [2.583, 8.97, 24.478], [6.066, 4.907, 20.363], [2.581, 2.286, 22.953], [2.573, 3.331, 19.06], [6.08, 7.535, 22.958], [9.468, 8.497, 19.161], [4.331, 6.132, 22.472], [9.267, 5.144, 17.11], [9.582, 8.967, 24.483], [7.83, 8.654, 22.666], [2.58, 0.91, 24.425], [9.541, 7.246, 20.826], [5.992, 1.61, 14.995], [4.333, -0.379, 24.05], [2.4, 8.48, 19.154], [10.268, 4.236, 15.312], [2.581, 6.161, 24.428], [0.831, 8.654, 22.662], [0.834, 6.133, 22.471], [5.145, -0.384, 19.169], [0.831, 3.404, 22.66], [6.081, 2.287, 22.953], [7.832, -0.38, 24.051], [2.579, 3.719, 24.479], [7.829, 6.134, 22.472], [0.789, 7.277, 18.972], [4.33, 0.883, 22.469], [7.832, 4.87, 24.051], [0.834, 0.882, 22.467], [9.581, 2.286, 22.952], [4.26, 4.047, 14.042], [6.082, 3.715, 24.482], [9.351, 4.78, 20.021], [4.331, 4.87, 24.054], [7.832, 0.882, 22.468], [6.083, 8.399, 18.888], [0.832, 4.87, 24.05], [9.582, 6.157, 24.426], [0.781, 0.708, 20.286], [4.332, 3.404, 22.665], [2.516, 7.26, 20.845], [9.581, 7.536, 22.957], [4.149, 2.061, 18.753], [4.334, 8.657, 22.661], [9.581, 0.906, 24.421], [6.7, 9.608, 14.057], [2.582, 7.537, 22.956], [4.272, 0.904, 20.352], [0.832, -0.379, 24.049], [0.855, 2.01, 18.664], [4.344, 5.942, 20.359], [2.581, -0.418, 20.329], [6.081, 8.964, 24.487], [4.242, 7.458, 18.987], [9.582, 3.717, 24.48], [2.497, 2.101, 20.778], [8.041, 0.909, 20.324], [9.95, 2.664, 16.503], [0.788, 5.82, 20.319], [6.082, 0.904, 24.42], [7.832, 3.404, 22.663], [6.078, 6.156, 24.428], [8.17, 2.07, 18.637], [4.035, 9.25, 16.305], [4.086, 0.275, 16.204], [4.565, 4.498, 17.084], [10.325, 0.33, 16.576], [0.284, 6.222, 15.516], [6.151, 1.658, 20.79], [6.088, 7.559, 14.596], [5.459, 8.756, 16.839], [2.866, 8.899, 17.23], [2.804, 5.764, 14.702], [4.096, 4.831, 18.54], [7.705, 9.79, 19.001], [6.13, 1.423, 17.43], [9.477, 4.321, 13.496], [6.078, 3.216, 13.061], [9.593, 8.124, 17.087], [8.074, 0.405, 15.968], [3.288, 2.077, 14.664], [5.874, 3.746, 17.043], [3.847, 8.484, 15.007], [0.564, 6.332, 12.588]]}, "notes_on_the_results": {"known_limit": "Where our DFT code holds a lanthanide's 4f shell in the core, it uses pslibrary's PAW files with an added f projector. That projector was set by agreement with VASP, so a repeat in VASP isn't wholly independent. "}, "run_times": ["melt and quench of 2 cells with the learned potential PET-MAD, 64 runs (166 atoms): 2,110 to 5,185 s each on 4 vCPUs (AMD EPYC, Intel Xeon).", "r²SCAN relaxation in our DFT code, 127 runs (166 atoms): 153 to 1,042 s each on 16 vCPUs (AMD EPYC, Intel Xeon).", "HSE06 single point in our DFT code, 4 runs (166 atoms): 473 to 722 s each on 16 vCPUs (AMD EPYC)."]}